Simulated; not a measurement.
{"subject": "A step of wet etching: the Si–O bond of Si(CH₃)₂(OH)–OSiH₃, attacked in water by two HF, with 3 further water molecules", "context": "The cluster is a free molecule that stands for one site of a low-k organosilicate, with no lattice to hold it. The etchant is met in concentrated HF. Clusters and etchants are crossed systematically, so this needn't be a workable etch, and one step's rate isn't a film's etch rate.", "cluster_smiles": "C[Si:1](C)(O)[O:2][SiH3]", "etchant_smiles": "[FH:3].F", "numbered_atoms": "1 is the centre, 2 leaves it, and 3 or an atom like it attacks. Protons on N, O, S and halogens are free to move, so the names are of the starting forms.", "total_charge": 0, "method": {"search": "A learned potential (OrbMol-v2), with a correction for the solvent that we fitted to DFT, searched at random for the complexes, intermediates and saddles, with protons passing directly or by way of the other molecules. It kept only paths on which the named etchant breaks the named bond, though a water may bind the centre too, and which leave the cluster's other bonds whole. So an attack by another of the molecules, on another bond or on a capping group may be faster. Most of that search ran on a quicker network that we taught to copy the potential, which then refined the lowest. All structures are closed shells, so no path by way of radicals, or of the solid's own electrons and holes, was searched.", "structures_and_vibrations": "B3LYP-D4 in PySCF, in a C-PCM continuum of water with SMD's radii (but at least 2 Å for metals), then converged the lowest candidates, followed each saddle downhill to both its ends by relaxations in short steps, and gave the vibrations, by differences of its forces. Its basis is def2-SVP on H to F, and def2-TZVP on heavier atoms without the main groups' f functions, with diffuse functions on N, chalcogens and halogens. Every structure, vibration and energy here is from DFT or beyond. ", "energies": "Final energies are single points by PySCF, in the def2-TZVPD basis with density fitting, in SMD's continuum of water at 25 °C, with SMD18's radii for Br and I and at least 2 Å for each metal. Elements past Kr have def2's scalar-relativistic core potentials, and there is no other relativity, no spin–orbit coupling and no counterpoise correction. The second continuum is C-PCM, with 1.2 times the van der Waals radii (1.32 Å for H, and at least 2.4 Å for metals) and no surface tensions. The values in a vacuum are on the same structures. There most ions with two or more negative charges don't bind their last electrons, which only the basis holds in. CCSD(T) is a composite estimate of its basis limit in a vacuum, with ωB97M-V's solvation energy added: Hartree–Fock in quadruple zeta, MP2's correlation extrapolated from triple and quadruple zeta (both by PySCF), and Psi4's DLPNO-CCSD(T) less its local MP2 in triple zeta, with its normal cut-offs, but for a tight one on pairs and looser ones on triples. The bases are jun-cc-pV(n+d)Z for H, B to F and Al to Cl, cc-pwCVnZ for the d block, and aug-cc-pwCVnZ less its highest diffuse shell for the heavier p block, with core potentials from Cu on. The d block's outer cores and the heavier p block's d shells are correlated, and other cores are frozen. On 14 small reactions of ours, the local approximation was 0.014 eV (0.6% of their mean size) from canonical CCSD(T) on average, and at most 0.04 eV (3%), and bound every complex a little too weakly.", "charges_and_bond_orders": "Charges, Wiberg's bond orders (both in intrinsic atomic orbitals) and frontier levels are ωB97M-V's in SMD. Atoms are numbered by their lines in that point's own structure, and angles are in degrees.", "free_energies": "A free energy adds to each method's energy the zero-point and thermal terms of a rigid rotor and harmonic oscillator, with Grimme's free-rotor entropy for soft modes, at 1 mol/L. Each state is the lowest arrangement that was found for it, with no symmetry number or entropy of conformers, so values are for one bond. Changes of conformer and of hydrogen bonds, the moves of protons away from an intermediate's centre or within the reactants' and products' complexes, and a metal's uptake of water are all taken to be fast.", "barriers_and_rates": "The barrier is the largest rise in free energy along the path, from the separate reactants, their complex, or any intermediate that is reached before that rise's top. B3LYP-D4, with estimated thermal terms, judges which minima off the path are so reached. But where such a minimum seemed deep enough to raise the barrier, and its way in lay within about 30 kJ/mol of that top, ωB97M-V at 25 °C settles it for all methods. Every method's barrier is along the path that is lowest by ωB97M-V, which needn't be its own lowest. Rates are Eyring's, with no tunnelling or recrossing. The continuum is that of pure water at 25 °C at every temperature, which is a rough stand-in for a hot or concentrated bath, and its own entropy is counted in the energy. Bringing molecules together costs a gas's entropy here, so a barrier from the separate reactants probably grows too fast with temperature, by roughly 15 kJ/mol in 100 K, and these rates give no reliable activation energy."}, "known_errors": "These calculations missed their check against measurements, in every method. On 31 measured rates of molecules in water, ωB97M-V's barriers are 13 kJ/mol (17%) off on average, which is over a hundredfold in rate. It orders 49 of 53 clearly different pairs of molecules' rates rightly, but its differences are about as far off as the measured ones are large. Against 19 etch rates of Si, Ge and their compounds, each taken as one site's barrier, it's 27 kJ/mol (30%) off, and orders only 16 of 21 clear pairs rightly, so it doesn't predict selectivities. Its 22 activation energies are 30 kJ/mol (51%) too low on average. No molecule tested an oxidation, fluoride's attack on Si, or any bond of Si or Ge but Si–O, and nothing tested HfO₂, ZrO₂, a low-k film or any III–V compound but AlN. For Si–O bonds, ωB97M-V's barriers are 13 kJ/mol (19%) too high on average for four methylsiloxanes with H₃O⁺ and OH⁻, but 30 (30%) too low against six etch rates of silica. In our own tests, three new searches in place of the one, with an earlier and less thorough way of following them up, moved 102 barriers by 4 kJ/mol (6%) on average, 13 of them by over 10, and by at most 26. Converging and vibrating the structures again in a triple-zeta basis on every atom moved 21 smaller cases' barriers by 1.2 kJ/mol (1.4%) on average, and by at most 4. The forces leave out the grid's response. Adding it, on a finer grid, moved 34 structures' free energies by 0.3 kJ/mol on average (0.4% of a typical barrier), and by at most 3.", "separate_reactants": {"about": "The zero of every level is the cluster alone at 1 mol/L, and the etchant together with its waters at 1 mol/L, each in the continuum. That leaves out the coming together of HF and HF from a dilute bath, whose free energy is +4 kJ/mol by ωB97M-V at 1 mol/L, from three waters round each.", "cluster": {"centre": "Si2", "centre's_charge": 1.73, "centre's_neighbours": [{"atoms": "Si2–O5", "group": "O(Si), which leaves", "length_ang": 1.656, "bond_order": 0.71, "charge": -1.01, "hydrogen_bonds_accepted": 0}, {"atoms": "Si2–C1", "group": "CH₃", "length_ang": 1.851, "bond_order": 0.82, "charge": -0.93, "angle_from_the_leaving_atom": 110}, {"atoms": "Si2–C3", "group": "CH₃", "length_ang": 1.852, "bond_order": 0.81, "charge": -0.93, "angle_from_the_leaving_atom": 107}, {"atoms": "Si2–O4", "group": "OH", "length_ang": 1.665, "bond_order": 0.75, "charge": -0.91, "hydrogen_bonds_accepted": 0, "angle_from_the_leaving_atom": 109}], "highest_filled_eV": -10.404, "lowest_empty_eV": 0.868}, "etchant_with_its_waters": {"molecules": "2 HF + 3 H₂O", "highest_filled_eV": -11.835}}, "mechanism": "associative: the centre takes a new group, and the bond breaks afterwards", "lowest_path_found": [{"point": "the reactants' complex", "molecules": "Si₂C₂H₁₀O₂ + 2 HF + 3 H₂O", "free_energy_at_25_C_kJ_per_mol": {"ωB97M-V": 25.8, "PBE0-D3(BJ)": 20.1, "r²SCAN-D4": 20.0, "LC-ωPBE-D3(BJ)": 24.6, "ωB97M-V in C-PCM": 25.0}, "energy_without_thermal_terms_by_ωB97M-V_kJ_per_mol": -32.8, "centre": "Si2", "centre's_charge": 1.72, "centre's_neighbours": [{"atoms": "Si2–O5", "group": "O(Si), which leaves", "length_ang": 1.676, "bond_order": 0.67, "charge": -1.0, "hydrogen_bonds_accepted": 1}, {"atoms": "Si2–C1", "group": "CH₃", "length_ang": 1.848, "bond_order": 0.83, "charge": -0.92, "angle_from_the_leaving_atom": 109}, {"atoms": "Si2–C3", "group": "CH₃", "length_ang": 1.853, "bond_order": 0.82, "charge": -0.93, "angle_from_the_leaving_atom": 108}, {"atoms": "Si2–O4", "group": "OH", "length_ang": 1.655, "bond_order": 0.76, "charge": -0.88, "hydrogen_bonds_accepted": 1, "angle_from_the_leaving_atom": 107}], "imaginary_modes_counted_as_real_per_cm": ["17i"]}, {"point": "saddle 1", "what": "Between the two ends of its descents, Si2–F7 forms, H22 moves from F7 to F8, H25 moves from O9 to O4, H27 moves from O10 to O9 and H29 moves from O11 to O10.", "unstable_mode_per_cm": "149i", "that_mode_mostly_changes": ["Si2–F7"], "free_energy_at_25_C_kJ_per_mol": {"ωB97M-V": 73.4, "PBE0-D3(BJ)": 79.5, "r²SCAN-D4": 71.7, "LC-ωPBE-D3(BJ)": 76.7, "ωB97M-V in C-PCM": 80.5}, "energy_without_thermal_terms_by_ωB97M-V_kJ_per_mol": 16.0, "centre": "Si2", "centre's_charge": 1.69, "centre's_neighbours": [{"atoms": "Si2–O5", "group": "O(Si), which leaves", "length_ang": 1.64, "bond_order": 0.75, "charge": -1.0, "hydrogen_bonds_accepted": 0}, {"atoms": "Si2–C1", "group": "CH₃", "length_ang": 1.851, "bond_order": 0.85, "charge": -0.9, "angle_from_the_leaving_atom": 118}, {"atoms": "Si2–C3", "group": "CH₃", "length_ang": 1.847, "bond_order": 0.85, "charge": -0.91, "angle_from_the_leaving_atom": 116}, {"atoms": "Si2–O4", "group": "OH₂", "length_ang": 1.811, "bond_order": 0.5, "charge": -0.71, "hydrogen_bonds_accepted": 0, "angle_from_the_leaving_atom": 96}, {"atoms": "Si2–F7", "group": "F", "length_ang": 2.4, "bond_order": 0.14, "charge": -0.61, "hydrogen_bonds_accepted": 1, "angle_from_the_leaving_atom": 80}], "other_changing_bonds": [{"atoms": "O4–H25", "length_ang": 1.086, "bond_order": 0.55}, {"atoms": "F7–H22", "length_ang": 1.181, "bond_order": 0.37}, {"atoms": "F8–H22", "length_ang": 1.105, "bond_order": 0.44}, {"atoms": "O9–H25", "length_ang": 1.379, "bond_order": 0.28}]}, {"point": "intermediate 1", "what": "an adduct", "molecules": "Si₂C₂H₁₁O₂F + HF + 3 H₂O", "free_energy_at_25_C_kJ_per_mol": {"ωB97M-V": 46.3, "PBE0-D3(BJ)": 57.0, "r²SCAN-D4": 54.1, "LC-ωPBE-D3(BJ)": 53.0, "ωB97M-V in C-PCM": 50.1}, "energy_without_thermal_terms_by_ωB97M-V_kJ_per_mol": -12.3, "centre": "Si2", "centre's_charge": 1.68, "centre's_neighbours": [{"atoms": "Si2–O5", "group": "O(Si), which leaves", "length_ang": 1.685, "bond_order": 0.68, "charge": -0.99, "hydrogen_bonds_accepted": 1}, {"atoms": "Si2–C1", "group": "CH₃", "length_ang": 1.864, "bond_order": 0.84, "charge": -0.9, "angle_from_the_leaving_atom": 117}, {"atoms": "Si2–C3", "group": "CH₃", "length_ang": 1.864, "bond_order": 0.83, "charge": -0.9, "angle_from_the_leaving_atom": 117}, {"atoms": "Si2–O4", "group": "OH₂", "length_ang": 1.99, "bond_order": 0.36, "charge": -0.72, "hydrogen_bonds_accepted": 0, "angle_from_the_leaving_atom": 88}, {"atoms": "Si2–F7", "group": "F", "length_ang": 1.81, "bond_order": 0.41, "charge": -0.59, "hydrogen_bonds_accepted": 1, "angle_from_the_leaving_atom": 90}], "imaginary_modes_counted_as_real_per_cm": ["2i"]}, {"point": "saddle 2", "what": "Between the two ends of its descents, Si2–O5 breaks, H18 moves from O4 to O10 and H23 moves from F8 to O5.", "unstable_mode_per_cm": "162i", "that_mode_mostly_changes": ["O5–H23", "F8–H23"], "free_energy_at_25_C_kJ_per_mol": {"ωB97M-V": 73.6, "PBE0-D3(BJ)": 80.1, "r²SCAN-D4": 69.3, "LC-ωPBE-D3(BJ)": 78.5, "ωB97M-V in C-PCM": 78.8}, "energy_without_thermal_terms_by_ωB97M-V_kJ_per_mol": 7.3, "centre": "Si2", "centre's_charge": 1.72, "centre's_neighbours": [{"atoms": "Si2–O5", "group": "OH(Si), which leaves", "length_ang": 1.94, "bond_order": 0.39, "charge": -0.93, "hydrogen_bonds_accepted": 0}, {"atoms": "Si2–C1", "group": "CH₃", "length_ang": 1.865, "bond_order": 0.83, "charge": -0.91, "angle_from_the_leaving_atom": 92}, {"atoms": "Si2–C3", "group": "CH₃", "length_ang": 1.866, "bond_order": 0.82, "charge": -0.91, "angle_from_the_leaving_atom": 90}, {"atoms": "Si2–O4", "group": "OH₂", "length_ang": 1.779, "bond_order": 0.55, "charge": -0.7, "hydrogen_bonds_accepted": 0, "angle_from_the_leaving_atom": 83}, {"atoms": "Si2–F7", "group": "F", "length_ang": 1.722, "bond_order": 0.49, "charge": -0.66, "hydrogen_bonds_accepted": 0, "angle_from_the_leaving_atom": 168}], "other_changing_bonds": [{"atoms": "O5–H23", "length_ang": 1.221, "bond_order": 0.4}, {"atoms": "F8–H23", "length_ang": 1.133, "bond_order": 0.41}]}, {"point": "the products' complex", "molecules": "SiC₂H₇OF + SiH₄O + F⁻ + H₃O⁺ + 2 H₂O", "free_energy_at_25_C_kJ_per_mol": {"ωB97M-V": 16.0, "PBE0-D3(BJ)": 12.1, "r²SCAN-D4": 8.9, "LC-ωPBE-D3(BJ)": 18.6, "ωB97M-V in C-PCM": 17.8}, "energy_without_thermal_terms_by_ωB97M-V_kJ_per_mol": -39.8, "centre": "Si2", "centre's_charge": 1.77, "centre's_neighbours": [{"atoms": "Si2–O5", "group": "OH(Si), which leaves", "length_ang": 3.786, "bond_order": 0, "charge": -0.91, "hydrogen_bonds_accepted": 1}, {"atoms": "Si2–C1", "group": "CH₃", "length_ang": 1.842, "bond_order": 0.84, "charge": -0.93}, {"atoms": "Si2–C3", "group": "CH₃", "length_ang": 1.845, "bond_order": 0.83, "charge": -0.93}, {"atoms": "Si2–O4", "group": "OH", "length_ang": 1.645, "bond_order": 0.78, "charge": -0.89, "hydrogen_bonds_accepted": 1}, {"atoms": "Si2–F7", "group": "F", "length_ang": 1.653, "bond_order": 0.58, "charge": -0.58, "hydrogen_bonds_accepted": 1}]}], "barrier": {"at_25_C_kJ_per_mol": {"ωB97M-V": 73.6, "PBE0-D3(BJ)": 80.1, "r²SCAN-D4": 71.7, "LC-ωPBE-D3(BJ)": 78.5, "ωB97M-V in C-PCM": 80.5}, "range_over_the_methods_kJ_per_mol": 8.8, "that_range_as_percent_of_ωB97M-V's_barrier": 12, "by_ωB97M-V_it_runs": "from the separate reactants to saddle 2", "its_parts_by_ωB97M-V_kJ_per_mol": {"energy_in_a_vacuum": -1.8, "the_continuum": 9.0, "zero_point_energy": 8.6, "thermal_enthalpy": -1.4, "minus_T_times_entropy": 59.2}, "the_same_rise_by_the_structures'_B3LYP-D4_kJ_per_mol": 87.3}, "rates": [{"celsius": 25, "barrier_by_ωB97M-V_kJ_per_mol": 73.6, "log10_of_the_rate_per_second_with_1_mol_per_L_of_etchant_with_its_parts_together": {"ωB97M-V": -0.1, "PBE0-D3(BJ)": -1.2, "r²SCAN-D4": 0.2, "LC-ωPBE-D3(BJ)": -1.0, "ωB97M-V in C-PCM": -1.3}}, {"celsius": 80, "barrier_by_ωB97M-V_kJ_per_mol": 84.5, "log10_of_the_rate_per_second_with_1_mol_per_L_of_etchant_with_its_parts_together": {"ωB97M-V": 0.4, "PBE0-D3(BJ)": -0.6, "r²SCAN-D4": 0.8, "LC-ωPBE-D3(BJ)": -0.4, "ωB97M-V in C-PCM": -0.6}}], "another_path": {"mechanism": "direct: no adduct of the new group was found to lie on the path", "points": ["the reactants' complex", {"point": "saddle 3", "what": "Between the two ends of its descents, Si2–F7 forms, Si2–O5 breaks, H24 moves from O11 to O10 and H27 moves from O10 to O5.", "unstable_mode_per_cm": "505i", "that_mode_mostly_changes": ["O5–H27", "O10–H27"], "free_energy_at_25_C_kJ_per_mol": {"ωB97M-V": 79.8, "PBE0-D3(BJ)": 82.6, "r²SCAN-D4": 77.1, "LC-ωPBE-D3(BJ)": 81.7, "ωB97M-V in C-PCM": 84.8}, "energy_without_thermal_terms_by_ωB97M-V_kJ_per_mol": 19.5, "centre": "Si2", "centre's_charge": 1.69, "centre's_neighbours": [{"atoms": "Si2–O5", "group": "O(Si), which leaves", "length_ang": 1.88, "bond_order": 0.43, "charge": -0.93, "hydrogen_bonds_accepted": 1}, {"atoms": "Si2–C1", "group": "CH₃", "length_ang": 1.87, "bond_order": 0.81, "charge": -0.91, "angle_from_the_leaving_atom": 93}, {"atoms": "Si2–C3", "group": "CH₃", "length_ang": 1.871, "bond_order": 0.81, "charge": -0.92, "angle_from_the_leaving_atom": 94}, {"atoms": "Si2–O4", "group": "OH", "length_ang": 1.694, "bond_order": 0.7, "charge": -0.86, "hydrogen_bonds_accepted": 1, "angle_from_the_leaving_atom": 87}, {"atoms": "Si2–F7", "group": "F", "length_ang": 1.877, "bond_order": 0.36, "charge": -0.61, "hydrogen_bonds_accepted": 1, "angle_from_the_leaving_atom": 172}], "other_changing_bonds": [{"atoms": "O5–H27", "length_ang": 1.255, "bond_order": 0.37}, {"atoms": "O10–H24", "length_ang": 1.029, "bond_order": 0.65}, {"atoms": "O10–H27", "length_ang": 1.168, "bond_order": 0.46}, {"atoms": "O11–H24", "length_ang": 1.532, "bond_order": 0.19}]}, "the products' complex"], "barrier_at_25_C_kJ_per_mol": {"ωB97M-V": 79.8, "PBE0-D3(BJ)": 82.6, "r²SCAN-D4": 77.1, "LC-ωPBE-D3(BJ)": 81.7, "ωB97M-V in C-PCM": 84.8}}, "net_reaction": {"about": "That bond's reaction with the neutral reagent, between separate molecules in the continuum with no explicit water, each at 1 mol/L but for water, which is pure. Against eight measured equilibria, ωB97M-V's net reactions are 28 kJ/mol (109%) too favourable for the four in which HF replaces a borate's OH, and 6 (47%) off on average for the rest. Against the NBS tables (Wagman et al., J. Phys. Chem. Ref. Data 11, Suppl. 2, 1982), ωB97M-V in SMD hydrates a lone HF 14 kJ/mol (43%) too weakly, and a water 4 kJ/mol (16%) too strongly, which by itself makes the side with HF too high.", "smiles": "C[Si](C)(O)O[SiH3] + F >> C[Si](C)(O)F + O[SiH3]", "free_energy_at_25_C_kJ_per_mol": {"ωB97M-V": -35.9, "PBE0-D3(BJ)": -33.6, "r²SCAN-D4": -38.2, "LC-ωPBE-D3(BJ)": -32.8, "CCSD(T)": -33.4, "ωB97M-V in C-PCM": -32.7}, "energy_without_thermal_terms_by_ωB97M-V_kJ_per_mol": -30.5}, "other_saddles_or_held_points": {"about": "These are the structures' own B3LYP-D4 energies, with no thermal terms, above the reactants' complex. None is on the paths above.", "list": [{"between": ["the reactants' complex", "an adduct"], "is_a_saddle": true, "energy_kJ_per_mol": 59.0, "changing_bonds_ang": ["Si–F 2.01", "F–H 1.45", "F–H 1.20", "F–H 1.47", "O–H 1.16", "O–H 1.03", "O–H 1.03"]}, {"between": ["the products' complex", "an adduct"], "is_a_saddle": true, "energy_kJ_per_mol": 61.5, "changing_bonds_ang": ["Si–O 1.97", "O–H 1.32", "F–H 1.38", "F–H 1.33", "O–H 1.07", "O–H 1.05", "O–H 1.12"]}, {"between": ["the products' complex", "an adduct"], "is_a_saddle": true, "energy_kJ_per_mol": 62.8, "changing_bonds_ang": ["Si–O 2.12"]}, {"between": ["intermediate 1", "an adduct"], "is_a_saddle": true, "energy_kJ_per_mol": 68.1, "changing_bonds_ang": ["O–H 1.19", "F–H 1.05", "O–H 1.21", "O–H 1.32"]}]}, "starts_in_the_search": 9930, "series": ["Si–OSiH₃, with OH or CH₃ on the centre, in which what changes is the number of CH₃ groups on the centre", "Si(CH₃)₂(OH)–OSiH₃ with each etchant"], "structures_ang": {"the separate cluster": ["C 1.816 -0.367 -0.385", "Si -0.008 -0.113 -0.574", "C -0.929 -1.588 -1.212", "O -0.174 1.186 -1.602", "O -0.674 0.280 0.891", "Si -0.570 1.307 2.169", "H 2.277 -0.633 -1.350", "H 2.020 -1.183 0.328", "H 2.305 0.546 -0.009", "H -0.834 -2.437 -0.515", "H -0.529 -1.900 -2.190", "H -2.001 -1.363 -1.333", "H -1.065 1.419 -1.903", "H 0.836 1.416 2.635", "H -1.414 0.773 3.263", "H -1.056 2.657 1.786"], "the reactants' complex": ["C -1.045 1.565 1.746", "Si -0.182 1.233 0.146", "C 0.173 2.742 -0.868", "O 1.208 0.414 0.512", "O -1.123 0.194 -0.774", "Si -2.191 0.304 -2.037", "F -0.082 -2.773 2.428", "F 1.273 -3.034 -1.507", "O -0.661 -2.498 -0.195", "O 2.660 -0.684 -1.429", "O 1.494 -0.996 2.733", "H -1.254 0.624 2.280", "H -0.428 2.203 2.399", "H -2.002 2.081 1.568", "H 0.794 3.450 -0.295", "H -0.760 3.260 -1.149", "H 0.713 2.480 -1.792", "H -0.842 -1.539 -0.323", "H -2.689 -1.062 -2.309", "H -1.508 0.845 -3.236", "H -3.319 1.194 -1.669", "H 0.594 -2.001 2.595", "H 1.770 0.047 -0.229", "H 0.441 -2.812 -0.929", "H -0.480 -2.615 0.767", "H 2.211 -1.548 -1.557", "H 2.565 -0.221 -2.276", "H 1.414 -0.424 1.915", "H 1.258 -0.428 3.484"], "saddle 1": ["C -1.759 0.162 0.362", "Si -0.631 -1.065 -0.443", "C -1.273 -2.345 -1.610", "O -0.404 -2.114 1.015", "O 0.949 -0.665 -0.628", "Si 2.026 -0.072 -1.721", "F -0.803 0.450 -2.297", "F -0.757 2.662 -1.721", "O 0.244 -0.877 3.045", "O 1.645 1.213 2.206", "O 0.588 3.121 0.560", "H -1.186 1.020 0.742", "H -2.506 0.537 -0.350", "H -2.285 -0.304 1.210", "H -2.272 -2.675 -1.281", "H -1.348 -1.965 -2.636", "H -0.609 -3.225 -1.605", "H 0.169 -2.896 0.922", "H 1.943 1.401 -1.827", "H 3.374 -0.431 -1.214", "H 1.840 -0.692 -3.055", "H -0.783 1.594 -2.003", "H 0.083 2.927 -0.266", "H -0.542 -0.554 3.514", "H -0.129 -1.599 1.931", "H 2.447 0.900 1.760", "H 0.742 -0.060 2.739", "H 0.008 3.700 1.077", "H 1.229 1.852 1.573"], "intermediate 1": ["C 1.909 -1.123 -0.439", "Si 0.882 0.422 -0.258", "C 1.075 1.962 -1.292", "O -0.367 -0.259 -1.650", "O -0.410 0.375 0.822", "Si -0.934 1.431 1.981", "F 1.952 1.048 1.061", "F 2.821 -0.144 3.009", "O -1.115 -2.798 -1.360", "O -1.363 -2.225 1.290", "O -2.623 1.203 -1.719", "H 2.979 -0.870 -0.395", "H 1.698 -1.801 0.405", "H 1.715 -1.669 -1.372", "H 1.675 2.733 -0.789", "H 0.089 2.387 -1.538", "H 1.563 1.705 -2.246", "H -1.217 0.259 -1.691", "H -0.678 2.828 1.557", "H -2.390 1.217 2.145", "H -0.257 1.175 3.275", "H 2.466 0.316 2.232", "H -3.147 1.057 -0.915", "H -0.387 -3.415 -1.533", "H -0.627 -1.225 -1.582", "H -1.012 -1.317 1.162", "H -1.193 -2.757 -0.373", "H -2.370 2.139 -1.677", "H -0.734 -2.654 1.890"], "saddle 2": ["C -0.804 -2.084 1.903", "Si -0.908 -0.860 0.500", "C -1.186 -1.338 -1.282", "O -0.584 0.843 0.901", "O 1.010 -0.915 0.215", "Si 2.275 -1.556 1.079", "F -2.557 -0.443 0.772", "F 1.655 0.454 -1.586", "O -1.909 2.602 -0.342", "O 1.739 2.009 0.710", "O -0.235 2.234 -2.437", "H -1.805 -2.453 2.169", "H -0.176 -2.952 1.649", "H -0.374 -1.609 2.800", "H -0.421 -2.036 -1.651", "H -1.151 -0.436 -1.916", "H -2.181 -1.790 -1.408", "H 0.348 1.246 0.874", "H 2.256 -3.037 1.022", "H 2.215 -1.124 2.496", "H 3.525 -1.057 0.459", "H -2.816 2.345 -0.569", "H 1.341 -0.239 -0.746", "H -1.223 1.545 0.486", "H -1.381 2.505 -1.181", "H 1.619 2.971 0.684", "H 1.956 1.748 -0.207", "H 0.421 1.554 -2.160", "H -0.649 1.872 -3.236"], "the products' complex": ["C -3.073 -1.404 0.451", "Si -1.793 -0.437 -0.454", "C -2.395 0.612 -1.848", "O -0.909 0.406 0.647", "O 1.132 1.945 -0.135", "Si 1.540 2.419 -1.670", "F -0.751 -1.527 -1.130", "F 3.017 1.282 1.447", "O 2.013 -1.874 -0.667", "O 2.484 -0.991 1.774", "O 0.084 -0.910 2.829", "H -3.796 -0.723 0.928", "H -3.624 -2.061 -0.240", "H -2.614 -2.027 1.236", "H -2.931 -0.003 -2.589", "H -3.089 1.381 -1.472", "H -1.561 1.120 -2.357", "H -0.175 1.007 0.340", "H 2.102 1.286 -2.450", "H 0.294 2.892 -2.313", "H 2.542 3.514 -1.628", "H 2.316 -1.374 0.857", "H 1.879 1.711 0.498", "H 1.059 -1.793 -0.856", "H 2.220 -2.811 -0.805", "H 2.764 0.101 1.628", "H 1.588 -0.995 2.242", "H 0.028 -0.358 3.624", "H -0.350 -0.386 2.112"], "saddle 3": ["C -1.343 -1.724 -0.879", "Si -0.661 0.005 -1.079", "C 0.350 0.440 -2.592", "O -1.032 1.205 0.059", "O 0.853 -0.375 -0.029", "Si 2.355 0.339 -0.013", "F -2.244 0.544 -1.930", "F -3.210 -0.266 -3.987", "O 0.017 2.122 2.369", "O 0.482 -1.762 1.920", "O 0.509 -0.069 3.838", "H -2.001 -1.992 -1.718", "H -1.943 -1.788 0.046", "H -0.540 -2.473 -0.809", "H 1.153 -0.296 -2.755", "H 0.823 1.429 -2.475", "H -0.269 0.477 -3.500", "H -1.847 1.685 -0.150", "H 2.236 1.804 -0.194", "H 3.210 -0.218 -1.088", "H 2.963 0.041 1.305", "H -0.327 1.790 1.500", "H -2.804 0.051 -3.153", "H 0.482 -1.127 2.730", "H 0.773 2.686 2.151", "H -0.388 -2.194 1.886", "H 0.627 -1.108 0.964", "H 1.389 -0.015 4.243", "H 0.387 0.788 3.341"]}, "run_times": ["search by a learned potential (OrbMol-v2) plus a model of solvation (29 atoms): 1,065 s on 32 vCPUs (AMD EPYC).", "convergence of saddles, with the descents to their ends, by B3LYP-D4 in C-PCM water, in PySCF, 8 runs (29 atoms): 423 to 892 s each on 8 vCPUs (AMD EPYC, Intel Xeon).", "relaxation of the lowest candidates by B3LYP-D4 in C-PCM water, in PySCF, 5 runs (29 atoms): 461 to 768 s each on 8 vCPUs (AMD EPYC, Intel Xeon).", "vibrations by B3LYP-D4 in C-PCM water, in PySCF, 8 runs (16 to 29 atoms): 156 to 1,376 s each on 16 vCPUs (AMD EPYC, Intel Xeon).", "def2-TZVPD single points in PySCF, in four functionals in SMD water, and in ωB97M-V also in C-PCM and a vacuum, 16 runs (2 to 29 atoms): 11 to 2,226 s each on 4 vCPUs (AMD EPYC, Intel Xeon).", "search by a learned potential (OrbMol-v2) plus a model of solvation, 3 runs (12 to 16 atoms): 17 to 159 s each on 16 vCPUs (AMD EPYC, Intel Xeon).", "relaxation of the lowest candidates by B3LYP-D4 in C-PCM water, in PySCF, 5 runs (2 to 16 atoms): 12 to 162 s each on 4 vCPUs (AMD EPYC).", "vibrations by B3LYP-D4 in C-PCM water, in PySCF, 4 runs (2 to 13 atoms): 7 to 175 s each on 4 vCPUs (AMD EPYC).", "search by a learned potential (OrbMol-v2) plus a model of solvation, 2 runs (2 to 6 atoms): 11 to 18 s each on 4 vCPUs (AMD EPYC)."]}